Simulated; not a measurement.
{"formula": "Ga2TiF8", "space_group": "C2/m", "property": "refractive index and optical absorption", "method": {"name": "r²SCAN+U by independent particles, moved to HSE06's gap, without excitons, local fields, phonons or spin–orbit coupling", "program": "dft", "known_error": "In our tests on 54 crystals with direct gaps over 1.2 eV, it missed the refractive index measured below the gap by 3% on average, while Abbe numbers were about a quarter too high, and absorption near the edge was often only half the measured."}, "notes": ["The onsets share the error of HSE06's gap. We have no test on such crystals, and in our tests on other compounds of early transition metals HSE06 was usually wider than the measured gap, mostly an edge of absorption, by 0.4 to 1.0 eV.", "Coordinates of k are in the reciprocal axes of the conventional cell.", "The remaining notes are on the crystal's structure and ground state.", "In our tests on five chlorides and bromides, the gap in r²SCAN with a U was up to 1.5 eV too narrow. We have tested no fluoride, whose gap may be several eV too narrow."], "structure": {"cell": {"a": 8.358, "b": 6.844, "c": 5.111, "beta": 92.55}, "sites": [["Ga", "4i", 0.4448, 0, 0.7793], ["Ti", "2a", 0, 0, 0], ["F", "4i", 0.2053, 0, 0.8646], ["F", "4i", 0.3609, 0, 0.4353], ["F", "8j", 0.0649, 0.1973, 0.2379]], "relaxed_in": "r²SCAN+U (U = 1.4 eV on Ti)", "starting_structure": "a calculated one from the Alexandria database"}, "values": {"refractive_index_at_long_wavelengths": 1.7, "electronic_permittivity": 2.9, "refractive_index_at_589_nm": 1.77, "refractive_index_at_589_nm_by_polarisation": {"at 23° from c": 1.7, "at 26° from a": 1.72, "along b": 1.88}, "birefringence_at_long_wavelengths": 0.109, "birefringence_at_589_nm": 0.187, "abbe_number": 11, "onset_of_direct_absorption_at_1_per_μm_eV": 3.18, "onset_above_band_gap_eV": 0.0, "onset_of_direct_absorption_at_10_per_μm_eV": 3.26, "direct_absorption_at_589_nm_per_μm": 0, "efficiency_of_an_ideal_solar_cell_0.5_μm_thick_by_direct_absorption_percent": 2.9}, "ground_state": {"method": "r²SCAN+U", "program": "dft", "energy_above_hull_meV_per_atom": 91, "magnetic_order": "none"}, "notes_on_the_results": {"notes": ["Every transition is moved up by 0.83 eV, which makes the least direct gap 3.18 eV, as in HSE06. That is also its band gap.", "The transition across r²SCAN+U's least direct gap, at the zone-boundary point k = (0.5, 0.5, −0.5), is weak: its Kane energy 2|p|²/m is 0.55 eV, as a mean over polarisations. The first transition at that point whose mean Kane energy is 1 eV or more lies 1.49 eV higher. But absorption is strong just above that gap, so the transition across the least direct gap doesn't describe the edge.", "Some polarisation reaches 1 per μm at 3.18 eV, and each has done so by 4.67 eV. But they don't all reach it at once until 5.19 eV.", "Up to 10 eV, the mean ε₂, smoothed by 0.1 eV, has peaks of 2.6 at 3.5 eV, 1.0 at 5.8 eV, 4.3 at 7.0 eV and 3.2 at 9.1 eV.", "Sunlight (AM1.5G) offers 1.1 mA/cm² above the band gap of 3.18 eV, of which a film 500 nm thick on a mirror, with no reflection at its front, absorbs 1.1. With only the radiative loss of a perfect absorber with that gap, a film's efficiency would be 2.9%."]}, "run_times": {"this_property": ["HSE06 single point with band energies (11 atoms, 75 k-points, bands at 5 k-points): 15 s on 16 vCPUs (AMD EPYC).", "r²SCAN+U single point with independent-particle optics (11 atoms, 288 k-points, 85 bands, k·p interpolation between the k-points): 35 s on 4 vCPUs (AMD EPYC).", "r²SCAN+U single point with independent-particle optics (11 atoms, 288 k-points, 1 k-point for the optics, 22 empty bands): 21 s on 4 vCPUs (AMD EPYC).", "Together these used 7.7 vCPU-minutes."]}}